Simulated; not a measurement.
{"film": "amorphous In–Zn oxide (In:Zn = 1:5)", "defect": "an oxygen vacancy", "method": "Plane-wave PAW DFT in VASP 6.6.1, with the potentials In_d, Ga_d_GW, Zn, O and H, at 450 eV, in a periodic amorphous cell of about 72 metal atoms, made self-consistent at the one k-point (¼, ¼, ¼). Each run begins with a rough one in PBEsol, which in a charged cell gives a BRMIX warning, as it starts from neutral atoms. Every run is a single point at a structure that r²SCAN relaxed in our DFT code, in a cell that a learned potential had quenched. A defect's structure is a minimum from a search about one site. It needn't be the lowest there, nor its charge the stable one. The cell has one defect for about 100 O, and a uniform background cancels any charge. Its O are matched to the perfect film's by the least movement, which also names any vacant site, and a distance from the defect is from the nearest of that site and its H. r²SCAN and LAK are meta-GGAs, and HSE06 is a screened hybrid. A shift is a core electron's binding energy, as XPS sees it, less its element's mean in the perfect cell. An initial-state shift has no hole, and is that of the depth of r²SCAN's 1s level, for the metals too. A shift with the hole comes from the cost in total energy of taking an electron from one atom's O 1s, In 3d, Ga 2p or Zn 2p shell and out of the cell, while the valence electrons relax, without spin, and the atoms and the other core electrons are held. That cost less the 1s level's depth is set against its mean over eight O, or two atoms of that metal, drawn at random from the perfect cell, and the difference is added to the initial-state shift. A defect's cell is aligned with the perfect one on the levels of the half of the atoms that lie furthest from the defect. The atoms described are any hydroxyl's O, the nearest metal to any H on metal and, where electrons are trapped, the nearby metal or pair of metals whose spheres gain most s electrons in r²SCAN. Beside an H, those must also match the metals that hold the electrons in our DFT code. If that leaves no O or no metal, the most changed one is added, which is that within 4 Å whose 1s level the defect moves most, up or down. In, Ga and Zn count as bonded to O within 2.65, 2.35 and 2.5 Å, and to H within 2.45, 2.2 and 2.25, and H to O within 1.3.", "film's_making": "The film is modelled by 6 cubic, periodic and stoichiometric cells of 150 atoms, with no surface and no hydrogen of their own. A learned potential cooled each from a melt, at 30 K/ps from 1,900 to 700 K, at no pressure. Most compositions were cooled more slowly, but those like this one then tend to crystallise. 2 more of this film's cells were dropped for beginning to crystallise. r²SCAN relaxed the cells to zero pressure, though a cube keeps a shear stress of about 1 GPa, and aged them: it put a vacancy (neutral, and +2) or a proton at each O, or a hydride beside each metal atom, relaxed, undid that and relaxed again, and kept any form that was over 0.04 eV lower with no O–O or metal–metal bond. A wider search can still find lower ones. A sputtered or ALD film isn't made so, and its structure may differ.", "known_errors": "An initial-state shift can have the wrong sign beside a defect: in our first 450 or so defects, r²SCAN's hole added 0.4 to 1.0 eV at a hydroxyl, and took 0.3 to 1.0 eV from a metal with trapped electrons, 0.2 ± 0.1 from a hydride's metal and 0.1 ± 0.2 from an O beside a vacancy. Beside a charged defect that was alone, with no free carriers, the shifts would be roughly 0.2 eV higher for each positive charge and lower for each negative one, which can be 100% of them, and that isn't added. The few drawn atoms leave the zero of the shifts with a hole unsure by about 0.04 eV, or 8% of a shift of 0.5 eV. In five defects' cells, a cutoff of 600 eV or four k-points moved r²SCAN's shifts by at most 0.01 eV, or 2% of their mean size. Between gases, such shifts were within about 5% of those of PySCF with all electrons, though each metal had only two or three gases. No larger cell was tried, and no second code has repeated a film.", "lab_check": "Against hydroxyls' measured O 1s shifts in eight crystalline hydroxides and oxyhydroxides, r²SCAN's were 14% (0.16 eV) off on average, mostly too small, which passes our bar of 25%. LAK's and HSE06's were 12% off. In amorphous InGaZnO₄, ZnGa₂O₄ and ZnAl₂O₄, seven separations of O 1s from a metal's line, less the same in that metal's own oxide, were 92% (0.23 eV) off in r²SCAN, which misses that bar, though the sources themselves scatter by 0.1 to 0.3 eV. The shifts of metal–metal bonds in GaSe and InSe had the right sign and were 33% too small, but are too few for a test. No shift at a vacancy or a hydride was checked.", "series": "XPS shifts: oxygen vacancies in amorphous In–Zn oxide (In:Zn = 1:5)", "cell": {"name": "cell 3, site 128", "atoms_with_no_defect": "In12 Zn60 O78", "side_Å": 12.24, "film's_density_g/cm³": 5.92}, "charge": "0", "metals_about_the_vacant_site_in_the_perfect_film": "In2Zn2", "atoms_within_4_Å_of_the_defect_or_described_below,_by_their_numbers_in_this_cell,_xyz_in_Å": "the vacant site: 0.00 0.00 0.00; In 11: -1.70 -0.01 -0.12; Zn 31: 0.57 1.83 0.03; Zn 48: 0.06 -1.48 1.44; O 112: 1.15 1.36 1.85; In 2: 2.40 -0.35 -1.54; O 86: -2.08 1.28 1.59; O 107: 2.28 1.62 -0.87; O 80: 0.87 -1.70 -2.27; O 105: -0.07 2.17 -2.04; O 100: -2.09 -0.12 -2.24; O 145: 2.85 -1.26 0.33; Zn 44: 2.51 -0.19 2.00; O 118: 0.45 -3.23 0.63; O 99: -1.67 -1.83 2.24; Zn 41: -0.08 -3.11 -1.26; Zn 19: -0.50 1.92 2.70; O 87: 1.26 -1.32 3.04; Zn 25: -0.81 -1.15 -3.30; O 72: 0.13 3.72 0.37; Zn 40: -2.30 -0.13 3.00; O 135: -3.66 -1.02 0.12; Zn 56: -1.47 1.53 -3.20; O 76: -2.10 -3.17 -0.92", "about_this_form": ["In r²SCAN this form's highest filled level lies over the conduction edge or within 0.3 eV of it, so in a larger cell the band may take its electrons."], "atoms": [{"line": "O 1s of atom 86", "is": "the most changed O within 4 Å", "neighbours_(and_how_many_O_each_metal_has)": "Zn at 1.96 Å (4 O), Zn at 2.01 Å (4 O), Zn at 2.04 Å (4 O), In at 2.17 Å (3 O)", "from_the_defect_Å": 2.91, "in_the_perfect_film": "Zn at 1.99 Å (4 O), Zn at 2.00 Å (4 O), Zn at 2.06 Å (4 O), In at 2.08 Å (5 O)", "moved_from_there_Å": 0.1, "initial-state_shift_in_r²SCAN_eV": -0.14, "of_which_the_change_from_the_perfect_film_eV": -0.41, "shift_with_the_hole_eV": {"r²SCAN": -0.39, "LAK": -0.4, "HSE06": -0.44}}, {"line": "In 3d of atom 11", "is": "a metal with a share of the trapped electrons", "neighbours": "O at 2.16, 2.17 and 2.21 Å; nearest metal Zn at 2.77 Å", "from_the_defect_Å": 1.7, "in_the_perfect_film": "O at 2.08, 2.11, 2.16, 2.23 and 2.28 Å; nearest metal Zn at 2.70 Å", "moved_from_there_Å": 0.63, "s_electrons_gained_in_r²SCAN": 0.17, "initial-state_shift_in_r²SCAN_eV": 0.36, "of_which_the_change_from_the_perfect_film_eV": -0.03, "shift_with_the_hole_eV": {"r²SCAN": -0.34, "LAK": -0.35, "HSE06": -0.37}}, {"line": "Zn 2p of atom 48", "is": "a metal with a share of the trapped electrons", "neighbours": "O at 1.95, 1.96 and 2.01 Å; nearest metal In at 2.77 Å", "from_the_defect_Å": 2.07, "in_the_perfect_film": "O at 1.98, 1.98, 1.99 and 2.00 Å; nearest metal Zn at 2.94 Å", "moved_from_there_Å": 0.21, "s_electrons_gained_in_r²SCAN": 0.05, "initial-state_shift_in_r²SCAN_eV": 0.62, "of_which_the_change_from_the_perfect_film_eV": 0.79, "shift_with_the_hole_eV": {"r²SCAN": -0.01, "LAK": -0.06, "HSE06": -0.05}}], "other_atoms_within_4_Å": {"columns": "the atom (and its neighbours), its distance from the defect in Å, its initial-state shift in r²SCAN, and the change in that from the perfect film, in eV", "rows": ["Zn 31 (4 O) 1.92 0.24 0.39", "O 112 (Zn4) 2.57 -0.10 0.23", "In 2 (5 O) 2.87 0.39 0.08", "O 107 (In2Zn2) 2.93 0.05 0.09", "O 80 (InZn3) 2.96 0.57 0.00", "O 105 (InZn3, was InZn2) 2.98 -0.02 0.40", "O 100 (InZn3) 3.07 -0.08 -0.10", "O 145 (InZn3) 3.13 0.54 0.22", "Zn 44 (4 O) 3.21 0.25 -0.24", "O 118 (Zn4) 3.32 0.14 0.15", "O 99 (Zn4) 3.34 0.09 -0.01", "Zn 41 (4 O) 3.35 0.10 0.13", "Zn 19 (4 O) 3.35 -0.23 -0.12", "O 87 (Zn4) 3.55 0.19 0.11", "Zn 25 (4 O) 3.59 0.19 0.01", "O 72 (InZn3) 3.74 -0.27 -0.20", "Zn 40 (4 O) 3.78 0.07 -0.11", "O 135 (InZn3) 3.80 -0.08 -0.17", "Zn 56 (4 O) 3.84 -0.19 0.04", "O 76 (InZn3) 3.91 0.05 0.03"]}, "initial-state_shifts_in_r²SCAN_of_the_cell's_77_O": {"mean_change_from_the_perfect_film_of_the_13_within_4_Å_eV": 0.03, "greatest_eV": {"here": 0.68, "at_the_same_sites_in_the_perfect_film": 0.75}, "number_over_+0.8_eV": {"here": 0, "at_the_same_sites_in_the_perfect_film": 0}}, "mean_seconds_for_one_hole_on_16_vCPUs,_with_the_last_two_starting_from_r²SCAN's_orbitals": {"the start in PBEsol": 179, "r²SCAN": 305, "LAK": 398, "HSE06": 2198}, "run_times": ["r²SCAN ground state, with core levels and field gradients, in VASP, 2 runs (149 to 150 atoms): 260 to 383 s each on 16 vCPUs (AMD EPYC).", "single points with a core hole in r²SCAN, then LAK, then HSE06, in VASP, 3 runs (149 atoms): 2,755 to 3,499 s each on 16 vCPUs (AMD EPYC, Intel Xeon).", "LAK ground state, with core levels and field gradients, in VASP (149 atoms): 376 s on 16 vCPUs (AMD EPYC).", "HSE06 ground state, with core levels and field gradients, in VASP (149 atoms): 2,772 s on 16 vCPUs (AMD EPYC)."]}